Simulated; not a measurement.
{"material": "P6₃/mmc Ti₂AlC(0001) on P6₃/mmc Ti₃AlC₂(0001)", "family": "joints between two conductors", "design": {"substrate": "Ti3AlC2", "film": "Ti2AlC", "fit": 1}, "method": "One abrupt interface between two stoichiometric slabs in vacuum, at 0 K, with the film strained to the substrate. Indices are on the axes of each space group's standard setting. Each crystal was relaxed beforehand in r²SCAN+rVV10 in VASP. The learned potential PET-MAD ranked its faces and endings, and with D3 chose the arrangement, and but for magnetic metals and some other magnets set the film's thinning and inner displacements and each slab's far face, which DFT holds as they are. r²SCAN+rVV10 in our DFT code (PAW, 480 eV, dipole correction) relaxed up to 6 Å on each side of the interface, and the same atoms of each slab alone, for up to three pairs of endings. The values are those of the pair with the highest work of separation less the cost of its two cuts, which is the potential's less what the bare slabs gain in DFT.", "check_against_measurements": {"summary": "The works were compared with published values for 30 pairs. The 6 pairs of solid elements, whose values rest on estimated surface energies, were 0.27 J/m² off (root mean square), but the 24 of a metal on a carbide, nitride or boride, mostly measured as liquid drops and then raised by 28% (the median by which the solid metals' calculated surface energies exceed their liquids' measured surface tensions), were 1.3 J/m² too high on average, and their differences hardly beat predicting none (1.15 against 1.26 J/m²). The work functions of 41 faces, nearly all of elements, were 0.31 eV off, and 0.11 eV too low on average. Works between other compounds, and the distance, are unchecked. About a fifth of the library was added after this comparison: most of its magnets, ordered alloys and semimetals, every crystal of over 24 atoms, and those with Pr, Nd or a noble gas.", "properties": {"work of separation": {"bar": "missed, with an error in a change of 1.18 J/m², against a bar of 0.45 and 1.44 for predicting no change", "least_change_taken_as_resolved": "1.45 J/m²"}, "contact potential": {"bar": "missed, with an error in a change of 0.41 eV, against a bar of 0.30 and 0.82 for predicting no change", "least_change_taken_as_resolved": "0.45 eV"}}}, "warnings": ["Nothing tests how far the two crystals would react in time, or whether this interface could be grown. Other faces, endings or oxygen contents can give very different values."], "substrate": {"formula": "Ti3AlC2", "space_group": "P6_3/mmc", "lattice_lengths_A": [3.067, 3.067, 18.604], "face": "(0001)", "cells_in_the_ending": 1, "outer_planes_before_relaxing": "Al, Ti at 2.3 Å", "on_the_relaxed_bare_face": "each element's outermost atom lies at a depth of 0.0 Å for Al, 2.2 Å for Ti and 3.3 Å for C", "bare_work_function_eV": 4.38}, "film": {"formula": "Ti2AlC", "space_group": "P6_3/mmc", "lattice_lengths_A": [3.052, 3.052, 13.682], "face": "(0001)", "cells_in_the_ending": 1, "outer_planes_before_relaxing": "Ti, C at 1.1 Å, Ti at 2.3 Å", "on_the_relaxed_bare_face": "each element's outermost atom lies at a depth of 0.0 Å for Ti, 1.1 Å for C and 4.5 Å for Al", "note": "The lattice lengths are the unstrained crystal's, and the bare levels the strained film's.", "bare_work_function_eV": 4.82}, "fit": "1 cell of Ti₂AlC(0001) on 1 of Ti₃AlC₂(0001), with [1-210] along [11-20], in 8.1 Å² and 20 atoms; the film is strained by +0.5% and +0.5% in the plane and −0.2% along its normal", "values": {"work_of_separation_J_per_m2": 4.7, "shortest_distance_across_A": 2.86, "contact_potential_eV": 0.44}, "standard_errors": {"work_of_separation_J_per_m2": 0.18, "contact_potential_eV": 0.49, "shortest_distance_across_A": 0.13}, "definitions": {"work_of_separation_J_per_m2": "The energy to part the interface into two relaxed slabs, with the film still strained.", "shortest_distance_across_A": "The shortest distance between an atom of the substrate and one of the film.", "contact_potential_eV": "The film's work function less the substrate's, on the bare faces that join.", "standard_errors": "Rough allowances for tied endings, a field in a slab, charge in r²SCAN's bands or a semimetal's gap on the k-mesh. They aren't statistical, and leave out the method's own error."}, "search": ["the learned potential PET-MAD, with D3's dispersion, relaxed 64 placings of 4 pairs of endings, and has a work of separation of 5.09 J/m² for this one", "Ti₃AlC₂ ends, before relaxing and in one cell of its face, in Al, Ti at 2.3 Å", "Ti₂AlC ends, before relaxing and in one cell of its face, in Ti, C at 1.1 Å, Ti at 2.3 Å"], "other_endings": ["in the same DFT with Ti₃AlC₂ ending in Ti, C at 1.1 Å, Ti at 2.4 Å and Ti₂AlC ending in Al, Ti at 2.3 Å, which ranks 0.11 J/m² behind: contact potential −0.53 eV and work of separation 4.58 J/m², with a bare work function of 4.82 eV for Ti₃AlC₂, a bare work function of 4.28 eV for Ti₂AlC and Al–Ti nearest across (its joined cell's furthest atom, of Al, moved 0.05 Å)", "in the same DFT with Ti₃AlC₂ ending in Ti, C at 1.1 Å, Ti at 2.4 Å, which ranks 0.36 J/m² behind: contact potential +0.01 eV and work of separation 4.33 J/m², with a bare work function of 4.82 eV for Ti₃AlC₂ and Ti–Ti nearest across (its joined cell's furthest atom, of Ti, moved 0.03 Å)", "another pair of endings ties with the first, in this ranking or in the potential's alone, so its values could have come first"], "bonding": "shortest distance across 2.86 Å (Ti–Al, the film's atom first); contacts within 1.17 times their covalent radii and 0.7 Å of both atoms' shortest: Ti–Al 36.8 per nm² at 2.86–2.87 Å", "structure": {"cell_A": [[3.067, 0.0, 0.0], [-1.533, 2.656, 0.0], [0.0, 0.0, 43.2]], "symbols": "Ti C Ti C Ti Al Ti C Ti C Ti Al Al Ti C Ti Al Ti C Ti", "substrate_atoms": 12, "positions_from_the_learned_potential_A": [[1.53, 0.89, 6.69], [-0.0, 1.77, 7.73], [3.07, 0.0, 9.05], [1.53, 0.89, 10.33], [0.0, 1.77, 11.4], [0.0, 0.0, 13.68], [0.0, 1.77, 15.96], [1.53, 0.89, 17.04], [0.0, 0.0, 18.32], [-0.0, 1.77, 19.61], [1.53, 0.88, 20.68], [1.53, 2.65, 22.95], [-1.53, 2.65, 36.51], [1.53, 0.88, 34.28], [-0.0, 1.76, 33.12], [1.53, 2.65, 31.98], [1.53, 0.88, 29.73], [1.54, 2.65, 27.48], [0.0, 1.76, 26.34], [1.54, 0.88, 25.2]], "relaxed_positions_A": [[1.53, 0.89, 6.69], [-0.0, 1.77, 7.73], [3.07, 0.0, 9.05], [1.53, 0.89, 10.33], [0.0, 1.77, 11.4], [0.0, 0.0, 13.68], [0.0, 1.77, 15.96], [1.53, 0.89, 17.04], [0.0, 0.0, 18.32], [-0.0, 1.77, 19.61], [1.53, 0.88, 20.68], [1.53, 2.65, 22.95], [-1.53, 2.65, 36.51], [1.53, 0.88, 34.28], [-0.0, 1.76, 33.12], [1.53, 2.65, 31.98], [1.53, 0.88, 29.73], [1.54, 2.65, 27.48], [0.0, 1.76, 26.34], [1.54, 0.88, 25.2]], "largest_force_eV_per_A": 0.067}, "run_times": ["structure search with the learned potential PET-MAD and D3 (20 atoms): 71 s on 16 vCPUs (AMD EPYC).", "r²SCAN+rVV10 relaxation of a slab in our DFT code, 7 runs (8 to 20 atoms): 10 to 33 s each on 16 vCPUs (AMD EPYC, Intel Xeon).", "r²SCAN+rVV10 single point of a slab in our DFT code, 7 runs (8 to 20 atoms): 7 to 38 s each on 16 vCPUs (AMD EPYC, Intel Xeon)."]}